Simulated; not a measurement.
{"formula": "MoSe2", "space_group": "P6_3/mmc", "property": "the elastic constants, and the bulk, shear and Young's moduli", "method": {"name": "small strains, starting from the crystal as relaxed in BLYP", "program": "our DFT code", "run_in": "BLYP", "as_run": ["Our DFT code strained the relaxed crystal, in BLYP."], "by_quantity": ["elastic constant C₁₁, elastic constant C₁₂, elastic constant C₁₃, elastic constant C₃₃, elastic constant C₄₄, elastic constant C₆₆: BLYP; from a calculation that gave no moduli"], "in_general": "The cell is strained slightly along each independent direction, its atoms are relaxed, and the elastic constants are read from the stresses, in the ground state's own method and magnetic order. The moduli are Hill's means for a dense polycrystal at 0 K. They say how a perfect crystal gives at first, and nothing of when it yields or breaks. Our DFT code, VASP or ABINIT gives the forces and stresses, and our own scripts fit the constants to them. Outside our DFT code they also relax the atoms, and they correct VASP's stress for its cutoff."}, "notes": ["Our DFT code strained the relaxed crystal, in BLYP."], "caution": "Some of these results are doubtful; see the notes after them.", "values": {"bulk_modulus_in_GPa": null, "shear_modulus_in_GPa": null, "Young's_modulus_in_GPa": null}, "structure": {"cell": {"a": 3.412, "c": 23.847}, "sites": [["Mo", "2c", "1/3", "2/3", 0.25], ["Se", "4f", "1/3", "2/3", 0.68]], "relaxed_in": "BLYP", "starting_structure": "a calculated one from the Materials Project"}, "notes_on_the_results": {"notes": ["Elastic constants in GPa (atoms relaxed under strains of about 1%, x along a and y in the plane of a and b): C₁₁ = 79.6, C₁₂ = 21.4, C₁₃ = 0.0, C₃₃ = 0.1, C₄₄ = 0.0.", "No moduli are given, since the strain ε₃ costs too little to tell whether the crystal is mechanically stable."], "on_the_method": {"caveats": ["Its layers, chains or molecules are all but unbound in this functional, so its volume probably depends on where the relaxation stopped."]}}, "run_times": {"this_calculation": ["Our DFT code, BLYP relaxation in a fixed cell for the elastic constants, 5 runs (6 atoms, 162 k-points, cell with vacuum): from 4 s (1 step) to 2.1 min (5 steps) on 4 vCPUs, summing to 5.0 min."]}}